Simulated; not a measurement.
{"formula": "Mn3Al2Si3O12", "space_group": "Ia-3d", "property": "the elastic constants, and the bulk, shear and Young's moduli", "method": {"name": "small strains, starting from the crystal as relaxed in RPBE", "program": "our DFT code", "run_in": "RPBE", "as_run": ["Our DFT code strained the relaxed crystal, in RPBE."], "in_general": "The cell is strained slightly along each independent direction, its atoms are relaxed, and the elastic constants are read from the stresses, in the ground state's own method and magnetic order. The moduli are Hill's means for a dense polycrystal at 0 K. They say how a perfect crystal gives at first, and nothing of when it yields or breaks. Our DFT code, VASP or ABINIT gives the forces and stresses, and our own scripts fit the constants to them. Outside our DFT code they also relax the atoms, and they correct VASP's stress for its cutoff."}, "notes": ["Our DFT code strained the relaxed crystal, in RPBE."], "values": {"bulk_modulus_in_GPa": 146, "shear_modulus_in_GPa": 76, "Young's_modulus_in_GPa": 194}, "structure": {"cell": {"a": 11.84}, "sites": [["Mn", "24c", 0.125, 0, 0.25], ["Al", "16a", 0, 0, 0], ["Si", "24d", 0.375, 0, 0.25], ["O", "96h", 0.0346, 0.046, 0.6526]], "relaxed_in": "RPBE", "starting_structure": "a measured one from the Crystallography Open Database"}, "notes_on_the_results": {"notes": ["Elastic constants in GPa (atoms relaxed under strains of about 1%, averaged over magnetic domains): C₁₁ = 250, C₁₂ = 94.5, C₄₄ = 74.4.", "A polycrystal, by Hill's mean: bulk modulus 146 GPa, shear modulus 75.7 GPa, Young's modulus 194 GPa, Poisson's ratio 0.28."]}, "run_times": {"this_calculation": ["Our DFT code, RPBE relaxation in a fixed cell for the elastic constants, 5 runs (80 atoms, 3×3×3 k-mesh, spin-polarised): from 1.8 min (4 steps) to 2.6 min (6 steps) on 16 vCPUs, summing to 11 min."]}}